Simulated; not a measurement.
{"formula": "Ba2BiTaO6", "space_group": "Fm-3m", "property": "large polarons", "method": {"name": "r²SCAN, by Fröhlich's model and Feynman's solution of it, from the band masses, the Born charges and the vibrations at Γ", "program": "dft", "known_error": "In our tests on six simple semiconductors and halides, the electrons' coupling lay within 20% of the value that follows from measurements in five (listed by Devreese, arXiv:cond-mat/0004497) and was half of it in CuCl (whose measured phonon we took from memory), and holes, edges of d or f bands and compounds of Pb, Bi or Po weren't tested."}, "notes": ["Spin–orbit coupling is left out. Where an edge is made of the levels of Bi or Ta, other than s levels, it can change that carrier's mass severalfold, and the other values change with the mass.", "Masses are in electron masses, at the polar phonons' energy from each band edge, and α is the Fröhlich coupling. The model leaves out short-range forces, which can trap a carrier whatever its α.", "The remaining notes are on the crystal's structure and ground state.", "A real form can lie above another if it is made at high pressure or temperature. DFT can also misrank two forms, as r²SCAN puts rutile above anatase, and hcp Co above bcc.", "With spin–orbit coupling a gap in r²SCAN is usually too narrow, so it needn't be nearer the real one than the gap without."], "caution": "Some of these results are doubtful; see the notes after them.", "values": {"electron_frohlich_coupling": null, "electron_polaron_binding_meV": null, "electron_polaron_mass_m_e": null, "hole_frohlich_coupling": null, "hole_polaron_binding_meV": null, "hole_polaron_mass_m_e": null, "mean_longitudinal_polar_phonon_meV": null}, "structure": {"cell": {"a": 8.605}, "sites": [["Ba", "8c", 0.25, 0.25, 0.25], ["Bi", "4a", 0, 0, 0], ["Ta", "4b", 0.5, 0.5, 0.5], ["O", "24e", 0.2692, 0, 0]], "relaxed_in": "r²SCAN", "starting_structure": "a calculated one from the Materials Project"}, "ground_state": {"method": "r²SCAN", "program": "dft", "energy_above_hull_meV_per_atom": 25, "magnetic_order": "none"}, "notes_on_the_results": {"notes": ["A vibration at Γ is imaginary, at 127i cm⁻¹, so the crystal would distort. That vibration's kinetic energy is 100% O.", "ε∞ is 5.05. What follows is for the undistorted crystal, and leaves out any vibration that stays imaginary with the long wave's own field. By the others, 1/ε∞ − 1/ε₀, as a mean over directions, is 0.195. The longitudinal polar modes that screen most lie between 24 and 82 meV. One mean stands for them only roughly. Of all this, only ε∞ counts as a value.", "Electrons, at L: the conductivity mass is 0.89, and α uses ⟨√m⟩² = 0.96. Summed over the polar modes, α is 2.91, and with a mean phonon of 63 meV the length √(ħ/2mω) is 7.9 Å. The polaron is bound by 190 meV, and its mass is 1.7. None of these numbers for the electrons counts as a value, since the crystal would distort.", "Holes, at L: the conductivity mass is 0.37, and α uses ⟨√m⟩² = 0.37. Summed over the polar modes, α is 1.81, and with a mean phonon of 63 meV the length √(ħ/2mω) is 12.8 Å. The polaron is bound by 116 meV, and its mass is 0.52. None of these numbers for the holes counts as a value, since the crystal would distort.", "The remaining notes are on the crystal's structure and ground state.", "Another structure of this formula, one from the Materials Project in space group C2/m, lies 15 meV per atom below the crystal.", "Without spin–orbit coupling, a wide gap in r²SCAN of an oxide of Bi is typically within about 10% of the measured edge of absorption."]}, "run_times": {"this_property": ["r²SCAN DFPT Γ-point phonons, permittivity and Born charges with their ground state (10 atoms, 5×5×5 k-mesh, further k-points of its own for the field's response): 25 s on 16 vCPUs (AMD EPYC).", "r²SCAN single point with band energies (10 atoms, 4×4×4 k-mesh, bands at 35 k-points): 12 s on 4 vCPUs (AMD EPYC).", "Together these used 7.5 vCPU-minutes."]}}